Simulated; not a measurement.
{"formula": "Co4Ga", "space_group": "I4/m", "property": "magnetic ground state among collinear orders", "method": {"name": "r²SCAN", "program": "dft", "known_error": "On metals of V to Ni other than oxides and halides in our tests, it told rightly whether a magnet has a net moment or is an antiferromagnet in 82 of 96, made strong magnets' net moments 14% too large on average, and gave moments to 13 of 22 that have no magnetic order. Its competing phases and elements may have used one too. Put on one zero, their energies agreed within 0.13 meV per atom in nine of ten, but about one magnetic run in fifty ended in another state."}, "notes": ["The moments are spins alone, and a site's is that within a sphere whose radius is about 0.4 of its atom's shortest bond.", "Moments that are too large can reverse the polarisation's sign, as they do in iron.", "r²SCAN puts the magnetic metals Cr, Fe and Co too low in energy beside many of their compounds, so one that has been made can seem unstable, most of all where that element is among its competing phases.", "In our tests r²SCAN made most magnetic metals' net moments too large, a few by over half. A weak moment can be several times too large, and even a large one may not be real."], "caution": "Some of these results are doubtful; see the notes after them.", "structure": {"cell": {"a": 5.612, "c": 3.616}, "sites": [["Co", "8h", 0.1959, 0.4032, 0], ["Ga", "2a", 0, 0, 0]], "relaxed_in": "r²SCAN", "starting_structure": "a guess, made by putting other elements into a known structure and scaling its cell"}, "values": {"magnetic_order": "ferromagnetic", "kind_of_order_is_decided_in_this_method": true, "net_moment_μB_per_formula_unit": 6.71, "magnetisation_T": 1.37, "site_moments_μB": {"Co": 1.78, "Ga": -0.05}, "spin_polarisation_at_fermi_level_percent": -56, "list_of_orders": [{"order": "parallel spins", "energy_meV_per_magnetic_atom": 0}, {"order": "spins opposed in none of the Co–Co pairs at 2.45 Å, none at 2.51 Å and half at 2.53 Å", "energy_meV_per_magnetic_atom": 100}, {"order": "spins opposed in none of the Co–Co pairs at 2.45 Å, half at 2.51 Å and none at 2.53 Å", "energy_meV_per_magnetic_atom": 140}, {"order": "spins opposed in half of the Co–Co pairs at 2.45 Å, half at 2.51 Å and none at 2.53 Å", "energy_meV_per_magnetic_atom": 166}, {"order": "spins opposed in all of the Co–Co pairs at 2.45 Å, half at 2.51 Å and half at 2.53 Å", "energy_meV_per_magnetic_atom": 179}]}, "ground_state": {"method": "r²SCAN", "program": "dft", "energy_above_hull_meV_per_atom": 44}, "notes_on_the_results": {"notes": ["By their coarse meshes of k-points, the list's energies can be several meV off.", "The polarisation is averaged over about 0.1 eV, and is negative since it favours the minority spin.", "This is the lowest state found from 11 collinear starts. The list's distances and energies, per Co, are from rougher runs with fewer k-points, on the structure relaxed from parallel spins. With the two compared states relaxed and with the full k-points, the best other state lies 90 meV per Co higher. The list leaves out further states, from +181 up."]}}